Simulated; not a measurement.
{"film": "amorphous In–Ga–Zn oxide (In:Ga:Zn = 2:1:3)", "defect": "an oxygen vacancy", "method": "Plane-wave PAW DFT in VASP 6.6.1, with the potentials In_d, Ga_d_GW, Zn, O and H, at 450 eV, in a periodic amorphous cell of about 72 metal atoms, made self-consistent at the one k-point (¼, ¼, ¼). Each run begins with a rough one in PBEsol, which in a charged cell gives a BRMIX warning, as it starts from neutral atoms. Every run is a single point at a structure that r²SCAN relaxed in our DFT code, in a cell that a learned potential had quenched. A defect's structure is a minimum from a search about one site. It needn't be the lowest there, nor its charge the stable one. The cell has one defect for about 100 O, and a uniform background cancels any charge. Its O are matched to the perfect film's by the least movement, which also names any vacant site, and a distance from the defect is from the nearest of that site and its H. r²SCAN and LAK are meta-GGAs, and HSE06 is a screened hybrid. A quadrupole coupling, as NMR sees it, is C_Q = eQV_zz/h, where V_zz is the largest principal value in size of the electric field gradient at the nucleus, with the atoms at rest and no spin. η is that tensor's asymmetry, from 0 to 1, and near 1 the sign of C_Q means little. Q is 2.85783 for ²H, −25.58 for ¹⁷O, 772 for ¹¹⁵In, 107 for ⁷¹Ga and 122 for ⁶⁷Zn, in mb (Pyykkö, Mol. Phys. 116, 1328, 2018), the last good to 8%. The cores are frozen, so their polarisation is left out. The atoms described are any H, any hydroxyl's O, the nearest metal to any H on metal and, where electrons are trapped, the nearby metal or pair of metals whose spheres gain most s electrons in r²SCAN. Beside an H, those must also match the metals that hold the electrons in our DFT code. If that leaves no O or no metal, the most changed one is added, which is that within 4 Å whose 1s level the defect moves most, up or down. In, Ga and Zn count as bonded to O within 2.65, 2.35 and 2.5 Å, and to H within 2.45, 2.2 and 2.25, and H to O within 1.3.", "film's_making": "The film is modelled by 7 cubic, periodic and stoichiometric cells of 162 atoms, with no surface and no hydrogen of their own. A learned potential cooled each from a melt, at 10 K/ps from 1,900 to 700 K, at no pressure. 3 more of this film's cells were dropped for beginning to crystallise. r²SCAN relaxed the cells to zero pressure, though a cube keeps a shear stress of about 1 GPa, and aged them: it put a vacancy (neutral, and +2) or a proton at each O, or a hydride beside each metal atom, relaxed, undid that and relaxed again, and kept any form that was over 0.04 eV lower with no O–O or metal–metal bond. A wider search can still find lower ones. A sputtered or ALD film isn't made so, and its structure may differ.", "known_errors": "Against PySCF's r²SCAN with all electrons in 11 small molecules, the gradients at In, Ga and Zn were on average 10 to 12% too small with the usual potentials, and 2 to 4% with semicore ones, which free the next s and p shells. With either they were about 4% too small at O, and 3% too large at H. In four cells of amorphous InGaZnO₄, semicore potentials raised In's by 10%, Ga's by 9% and Zn's by 4%. No value here is corrected for that. In five defects' cells with the usual potentials, a cutoff of 600 eV or four k-points moved an element's in r²SCAN by under 1% on average. No larger cell was tried, and no second code has repeated a film.", "lab_check": "Against seven measured couplings of Zn, Ga and O in crystalline oxides and hydroxides, r²SCAN's median miss was 20%, which misses our bar of 15%, LAK's 20% and HSE06's 18%. r²SCAN's were 20 to 26% too small at three Ga, 43% at the one Zn, and up to 17% too large at three O. With semicore potentials, which we tried afterwards, its median miss was 18%. We found none at In or H, or in a film.", "series": "Quadrupole couplings: oxygen vacancies in amorphous In–Ga–Zn oxide (In:Ga:Zn = 2:1:3)", "cell": {"name": "cell 4, site 84", "atoms_with_no_defect": "In24 Ga12 Zn36 O90", "side_Å": 12.63, "film's_density_g/cm³": 6.06}, "charge": "0", "metals_about_the_vacant_site_in_the_perfect_film": "InGaZn2", "atoms_within_4_Å_of_the_defect_or_described_below,_by_their_numbers_in_this_cell,_xyz_in_Å": "the vacant site: 0.00 0.00 0.00; Zn 42: 1.57 0.11 -0.05; Zn 59: -0.22 0.25 1.60; In 14: -0.40 -1.80 -0.87; Ga 32: -1.38 1.35 -1.29; O 84: -1.96 -0.39 -1.25; O 132: 0.26 2.12 -1.43; O 123: 0.00 2.32 1.65; O 75: 0.89 -1.23 -2.42; O 151: -2.22 0.37 1.85; O 143: -0.19 -1.64 2.52; O 146: 2.56 1.75 0.29; O 81: -1.67 -2.84 0.47; O 91: 3.11 -1.19 -0.12; Zn 51: 1.09 3.14 0.23; Zn 57: -2.53 -1.61 1.63; O 94: -2.84 2.07 -0.31; O 142: 0.85 -3.45 -0.12; Zn 43: 2.79 -1.11 -2.11; O 155: 1.72 0.22 3.29; Zn 44: -3.75 0.33 0.48; Zn 53: -0.18 -3.53 1.57; Zn 56: 3.10 1.08 2.09; Zn 41: 2.56 -2.93 0.66; Ga 28: 1.47 -1.58 3.36", "about_this_form": ["In r²SCAN this form's highest filled level lies 0.3 to 0.7 eV under the conduction edge. "], "nuclei": [{"nucleus": "¹⁷O of atom 84", "is": "the most changed O within 4 Å", "neighbours_(and_how_many_O_each_metal_has)": "Ga at 1.84 Å (4 O), In at 2.13 Å (5 O), In at 2.15 Å (5 O)", "from_the_defect_Å": 2.36, "in_the_perfect_film": "Ga at 1.89 Å (5 O), In at 2.07 Å (5 O), In at 2.13 Å (6 O)", "moved_from_there_Å": 0.27, "in_the_perfect_film_in_r²SCAN": {"C_Q_MHz": -1.21, "η": 0.73}, "C_Q_MHz": {"r²SCAN": 2.37, "LAK": -2.19, "HSE06": 2.5}, "η": {"r²SCAN": 0.85, "LAK": 0.99, "HSE06": 0.77}}, {"nucleus": "⁶⁷Zn of atom 42", "is": "a metal with a share of the trapped electrons", "neighbours": "O at 1.95 and 2.01 Å; nearest metal Zn at 2.43 Å", "from_the_defect_Å": 1.57, "in_the_perfect_film": "O at 1.94, 1.97, 2.10, 2.20 and 2.30 Å; nearest metal Zn at 2.48 Å", "moved_from_there_Å": 0.89, "s_electrons_gained_in_r²SCAN": 0.15, "in_the_perfect_film_in_r²SCAN": {"C_Q_MHz": -19.3, "η": 0.85}, "C_Q_MHz": {"r²SCAN": 36.5, "LAK": 37.8, "HSE06": 38.0}, "η": {"r²SCAN": 0.43, "LAK": 0.46, "HSE06": 0.48}}, {"nucleus": "⁶⁷Zn of atom 59", "is": "a metal with a share of the trapped electrons", "neighbours": "O at 2.02, 2.08 and 2.10 Å; nearest metal Zn at 2.43 Å", "from_the_defect_Å": 1.63, "in_the_perfect_film": "O at 1.95, 2.07, 2.10, 2.14 and 2.16 Å; nearest metal Ga at 2.91 Å", "moved_from_there_Å": 0.35, "s_electrons_gained_in_r²SCAN": 0.09, "in_the_perfect_film_in_r²SCAN": {"C_Q_MHz": 10.0, "η": 0.1}, "C_Q_MHz": {"r²SCAN": 21.7, "LAK": 22.2, "HSE06": 21.9}, "η": {"r²SCAN": 0.06, "LAK": 0.11, "HSE06": 0.09}}], "other_atoms_within_4_Å": {"columns": "the atom (and its neighbours), its distance from the defect in Å, C_Q in MHz in the perfect film in r²SCAN, the same here in r²SCAN, LAK and HSE06, and η here in r²SCAN", "rows": ["In 14 (5 O, was 6 O) 2.04 210 272 260 276 0.63", "Ga 32 (4 O, was 5 O) 2.32 21.4 -23.3 -23.4 -24.4 0.44", "O 132 (Ga2Zn, was Ga2Zn2) 2.57 3.72 5.15 4.86 5.35 0.56", "O 123 (InZn3) 2.85 1.79 1.55 1.60 1.49 0.35", "O 75 (InZn2) 2.86 3.50 4.19 3.81 4.37 0.15", "O 151 (Zn4) 2.91 -3.29 -2.20 -2.11 -2.30 0.78", "O 143 (GaZn4) 3.01 -1.56 1.21 1.17 -1.27 0.89", "O 146 (Zn4) 3.12 -2.60 -2.86 -2.74 -2.96 0.21", "O 81 (InZn3) 3.32 2.31 2.39 2.26 2.45 0.90", "O 91 (InZn3) 3.33 3.07 2.93 2.81 3.01 0.39", "Zn 51 (5 O) 3.33 16.9 15.6 16.0 15.8 0.62", "Zn 57 (5 O) 3.41 -22.0 -20.5 -20.8 -21.1 0.82", "O 94 (InGa2Zn) 3.53 -2.17 2.16 -2.09 2.27 1.00", "O 142 (InZn3) 3.56 -3.38 -3.23 -3.13 -3.28 0.22", "Zn 43 (4 O) 3.67 19.8 20.1 20.4 20.4 0.54", "O 155 (InGaZn, was InGaZn2) 3.71 2.21 2.75 2.56 2.92 0.68", "Zn 44 (4 O) 3.79 20.3 19.1 19.5 19.4 0.89", "Zn 53 (4 O) 3.87 -27.9 -28.8 -29.1 -30.1 0.56", "Zn 56 (4 O) 3.89 16.5 16.0 16.5 16.3 0.34", "Zn 41 (4 O) 3.94 23.4 21.9 22.2 21.8 0.32", "Ga 28 (4 O) 3.99 13.7 13.2 13.1 13.5 0.79"]}, "run_times": ["r²SCAN ground state, with core levels and field gradients, in VASP, 2 runs (161 to 162 atoms): 657 to 672 s each on 16 vCPUs (AMD EPYC, Intel Xeon).", "LAK ground state, with core levels and field gradients, in VASP (161 atoms): 742 s on 16 vCPUs (AMD EPYC).", "HSE06 ground state, with core levels and field gradients, in VASP (161 atoms): 3,349 s on 16 vCPUs (AMD EPYC)."]}